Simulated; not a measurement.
{"formula": "Rb5Au2I", "space_group": "I4/mcm", "property": "Mössbauer parameters", "of": {"nucleus": "197Au"}, "method": {"name": "r²SCAN", "program": "dft", "known_error": "Those of linear gold(I) were 11 to 38% too small, and those of square-planar gold(III) up to 1.9 mm/s off, most of all where the measured one is near zero. These runs use the DFT code's usual PAW data, as the ground state did."}, "notes": ["The hyperfine field rests on the calculated magnetic order, leaves out its orbital and dipolar parts, which can be as large, and isn't given as a value. It has hardly been tested at this nucleus, and may be several times off.", "Spin–orbit coupling is left out, which can move the gradients at and beside Au and I. In our tests it moved some heavy elements' by next to nothing, and Bi's in Bi₂Se₃ by over half.", "The gradients are those of the magnetic state, whose order, uneven filling of the orbitals or slight distortion can give a site a gradient or an asymmetry that the structure's symmetry forbids.", "The line was fitted to shifts from −1.47 to +2.45 mm/s, so one outside that range may be further off."], "caution": "The crystal's structure or ground state is in some doubt; see the notes after the results.", "values": {"sites": {"Au": {"isomer_shift_mm_per_s": null, "quadrupole_splitting_mm_per_s": -1.45, "Vzz_1e21_V_per_m2": -13.5, "asymmetry": 0.21, "Vzz_axis": "at right angles to c (towards a neighbouring Au)", "contact_hyperfine_field_T": null}}}, "structure": {"cell": {"a": 9.228, "c": 17.112}, "sites": [["Rb", "4c", 0, 0, 0], ["Rb", "16l", 0.1728, 0.6728, 0.1354], ["Au", "8h", 0.3896, 0.8896, 0], ["I", "4a", 0, 0, 0.25]], "relaxed_in": "r²SCAN", "starting_structure": "a calculated one from the Alexandria database"}, "ground_state": {"method": "r²SCAN", "program": "dft", "energy_above_hull_meV_per_atom": 50, "magnetic_order": "ferromagnetic"}, "notes_on_the_results": {"notes": ["The parameters are for atoms at rest. Velocities are for the γ ray of 77.3 keV. The splitting has the sign of eQVzz, for the ground level's tabulated quadrupole moment Q of +547 mb (Stone, IAEA, INDC(NDS)-0833, 2021).", "At Au the isomer shift comes out as +6.68 mm/s.", "At Au the calculation gives a contact hyperfine field of −5.4 T, counted as positive along the crystal's net spin moment.", "By Löwdin's projections in the DFT code, Au's d orbitals hold 9.92 electrons, and dxy + dx²−y² − (dxz + dyz)/2 − dz² is +0.02, with z along the axis of Vzz. These counts move charge from anions to cations, so they compare only between sites with like neighbours, and to about 0.03 electron. A positive imbalance makes Vzz more positive, but uneven p orbitals, which aren't counted, often outweigh it.", "The isomer shift is against a source in Pt, from the density at the nucleus by a straight line that is fitted to the measured shifts of 12 sites. It misses those by nearly a fifth of their range, so the shift isn't given as a value.", "The remaining notes are on the crystal's structure and ground state.", "DFT often gives a metal weak moments that the real one lacks, so this one's may not be real."]}, "run_times": {"this_property": ["r²SCAN single point with electric field gradients (16 atoms, 245 k-points, spin-polarised): 46 s on 16 vCPUs (Intel Xeon).", "r²SCAN single point with electric field gradients on a coarser k-mesh as a check (16 atoms, 147 k-points, spin-polarised): 2.3 min on 4 vCPUs (Intel Xeon).", "r²SCAN single point (16 atoms, 147 k-points, spin-polarised): 49 s on 16 vCPUs (Intel Xeon).", "Together these used 34 vCPU-minutes."]}}